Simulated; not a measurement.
{"material": "ZrO2 with uncompensated vacancies on 1.56% of the O sites, as a (001) film at -2% biaxial strain", "series": ["ZrO2 with n uncompensated anion vacancies, in a cell of 32 formula units, as a (001) film at -2% strain: the number n changes", "Fluorite oxides with 1 uncompensated anion vacancy, in a cell of 32 formula units, as a (001) film at -2% strain: the host changes", "ZrO2 with 1 uncompensated anion vacancy, in a cell of 32 formula units, as a (001) film: the strain changes"], "method": "Plane-wave PAW DFT in our DFT code, with static nuclei, in a neutral periodic cell of 32 formula units, Zr32O63. Structures were searched with the learned potential PET-MAD, which also proposed the steps, and relaxed on r²SCAN+rVV10's forces at the k-point (¼, ¼, ¼). Values in r²SCAN, PBEsol and LDA are each relaxed again in that functional, on its own lattice, and HSE06's are single points on the r²SCAN+rVV10 structures. Energies, gaps and charges are taken on four k-points that include Γ, after a search for lower electronic states, which also tries spin in the main method, and in the others if the gap is narrow. A gap is between the last filled and the first empty level there, a defect's included. The smooth cutoff is centred at 570 eV, or 510 eV in HSE06. The film is a bulk cell with no surfaces, whose plane is held at this strain from the same composition's stress-free polar phase (positive is tensile). It can stretch and shear out of that plane. The polar phase's long axis is a, its polar and spacer layers alternate along b, and its polar axis is c. Space groups are those of the pure oxides. The starting state was tested for a plateau by relaxing its atoms further, towards 0.001 eV/Å, and then its cell if they moved, and any fall of over 0.5 meV per formula unit was kept. The reversed states and any minimum on a route weren't tested so. Coordinations are Hoppe's effective ones, with their weighted bond lengths. The dopants' and vacancies' sites aren't searched again in the reversed state, so it can differ in energy. Uniform reversal is a climbing elastic band on which the rows of anions along c are held in step, as is the ions' net shift along a and b. The atoms are otherwise free. A barrier is its top over the starting state. That top wasn't tested for a second unstable direction, so a lower way may lie beside it. The polarisation is half the charge that a reversal moves along c, by Berry phases. Those phases, and the images' and the reversed state's energies, are at (¼, ¼, ¼). The steepest slope is the field along c at which the band's own path would run downhill throughout. Nothing is relaxed in a field, so it only estimates the intrinsic coercive field. Real films switch by nuclei and moving walls, at lower fields. The free path holds no atoms, and its barrier depends on the cell's size. It was searched with PET-MAD, on which its way between the saddles rests. The other methods have only the saddle that is highest in the main one. PET-MAD would relax an uncompensated vacancy as a charged one, so it searched with those filled, and DFT refined the summits with them empty. So a path that begins at such a vacancy wasn't looked for.", "known_errors": ["The checks against measurements give mean differences, for r²SCAN+rVV10 unless another method is named. Our marks were set beforehand. A value's is in brackets, and changes between compositions or stresses have to be within 50% of their size, with 80% going the right way.", "The polarisation by the tetragonal route, against spontaneous ones inferred from Y-doped HfO2 films: 12% off on 3 values (mark 20%). This met our marks.", "That polarisation, against √3 times the remanent one of (111) HfO2 films with Ce, Y or Zr: 2.1 times as large on 5 values (mark 20%); the changes are 46% off; 2 of 2 go the right way. This missed our marks. A remanent value counts only the part of a film that is polar and switches.", "The steepest slope of a uniform reversal's energy against its polarisation, on the route where it's least, against the coercive fields along c of (111) HfO2 films with Ce, Y or Zr: 7.7 times as large on 5 values (mark 50%). This missed our marks. Films switch by nuclei and moving walls.", "Barriers have no measured values. Other dopants weren't checked, nor the effects of vacancies or strain.", "VASP's r²SCAN+rVV10 differs by 4% on 22 barriers (of 74 meV per formula unit on average).", "In undoped crystals, on 24 barriers (of 106 meV per formula unit on average), the differences from the RPA are 5% for r²SCAN+rVV10, 7% for r²SCAN, 5% for PBEsol, 9% for LDA and 12% for HSE06.", "The free path is searched twice, the second time harder, and the lower sound one is kept. ", "Our DFT code warns that the Berry phases' mesh is coarse, but 2×2×4 k-points changed 15 polarisations by 0.3% at most.", "Another quasi-random arrangement of the dopants changed 48 uniform barriers by 11% on average, and 37 meV per formula unit at most."], "doubts": ["Some of these results are doubtful; see the notes after them."], "starting_state": {"r²SCAN+rVV10": {"a_b_c_A": [5.165, 4.96, 5.145], "volume_per_cation_site_A3": 32.95, "by_element": {"Zr": {"coordination": 6.7, "bond_A": 2.129, "bader_charge_e": 2.65}, "O": {"coordination": 3.4, "bond_A": 2.127, "bader_charge_e": -1.34}}, "mean_anion_shifts_from_fluorite_A": {"tetragonal_along_a": 0.351, "polar_along_c": 0.313, "antipolar_along_c": 0.308}, "mean_stress_in_the_plane_GPa": -9.7}, "gap_eV": {"r²SCAN+rVV10": 1.76, "HSE06": 2.39}}, "uniform_reversal": {"by the tetragonal structure": {"motion": "The threefold oxygens go back through their fluorite sites, and the same layers end polar.", "barrier_meV_per_formula_unit": {"r²SCAN+rVV10": 43.6, "r²SCAN": 42.2, "PBEsol": 41.2, "HSE06": 39.6}, "polarisation_uC_per_cm2": {"r²SCAN+rVV10": 61.2, "r²SCAN": 59.5, "PBEsol": 61.6, "LDA": 62.7}, "steepest_slope_as_a_field_there_and_back_MV_per_cm": {"r²SCAN+rVV10": [11.4, 11.4], "r²SCAN": [11.1, 11.1], "PBEsol": [10.8, 10.8], "LDA": [10.6, 10.6]}, "reversed_state's_energy_meV_per_formula_unit": {"r²SCAN+rVV10": 0.1, "r²SCAN": 0.1, "PBEsol": 0.1, "LDA": 0.2}, "r²SCAN+rVV10": {"tetragonal_minimum": "yes", "anions'_mean_travel_against_the_cations_A": 0.625, "effective_charge_of_an_anion_over_that_travel_e": -2.04, "images": {"charge_switched_uC_per_cm2": [0.0, 7.8, 17.2, 29.4, 47.7, 61.2, 79.0, 92.8, 100.2, 107.4, 114.6, 122.3], "energy_meV_per_formula_unit": [0.0, 8.0, 29.1, 43.8, 39.2, 23.8, 13.4, 30.0, 43.7, 38.4, 24.0, 7.8, 0.1], "largest_force_left_eV_per_A": 0.07}}, "top": {"r²SCAN+rVV10": {"a_b_c_A": [5.165, 4.96, 5.157], "angles_deg": [89.9, 90.1, 90.0], "volume_per_cation_site_A3": 33.03, "by_element": {"Zr": {"coordination": 6.4, "bond_A": 2.125, "bader_charge_e": 2.65}, "O": {"coordination": 3.3, "bond_A": 2.124, "bader_charge_e": -1.35}}, "mean_anion_shifts_from_fluorite_A": {"tetragonal_along_a": 0.29, "polar_along_c": 0.152, "antipolar_along_c": 0.115}, "mean_stress_in_the_plane_GPa": -9.9}, "gap_eV": {"r²SCAN+rVV10": 1.61, "HSE06": 2.27}}}, "with the layers changing roles": {"motion": "The spacer layers turn polar as the polar ones turn into spacers. Halfway is the Pbcn structure, or the tetragonal one where the antipolar shift vanishes.", "barrier_meV_per_formula_unit": {"r²SCAN+rVV10": 43.8, "r²SCAN": 42.4, "PBEsol": 41.4, "HSE06": 39.9}, "polarisation_uC_per_cm2": {"r²SCAN+rVV10": 61.0, "r²SCAN": 59.4, "PBEsol": 61.5, "LDA": 62.6}, "steepest_slope_as_a_field_there_and_back_MV_per_cm": {"r²SCAN+rVV10": [11.0, 9.4], "r²SCAN": [10.6, 9.1], "PBEsol": [10.4, 9.1], "LDA": [10.3, 9.9]}, "reversed_state's_energy_meV_per_formula_unit": {"r²SCAN+rVV10": 5.8, "r²SCAN": 5.9, "PBEsol": 5.0, "LDA": 3.9}, "antipolar_shift_near_halfway_A": {"r²SCAN+rVV10": 0.0, "r²SCAN": 0.0, "PBEsol": 0.0, "LDA": 0.0}, "r²SCAN+rVV10": {"anions'_mean_travel_against_the_cations_A": 0.613, "effective_charge_of_an_anion_over_that_travel_e": -2.08, "images": {"charge_switched_uC_per_cm2": [0.0, 14.1, 29.6, 38.5, 47.0, 55.0, 63.7, 70.2, 77.4, 85.8, 92.8, 108.8, 122.0], "energy_meV_per_formula_unit": [0.0, 21.9, 44.0, 37.5, 24.8, 15.8, 14.2, 18.3, 27.6, 39.0, 43.0, 23.1, 5.8], "largest_force_left_eV_per_A": 0.07}}, "top": {"r²SCAN+rVV10": {"a_b_c_A": [5.165, 4.96, 5.156], "volume_per_cation_site_A3": 33.02, "by_element": {"Zr": {"coordination": 6.4, "bond_A": 2.125, "bader_charge_e": 2.65}, "O": {"coordination": 3.3, "bond_A": 2.124, "bader_charge_e": -1.35}}, "mean_anion_shifts_from_fluorite_A": {"tetragonal_along_a": 0.29, "polar_along_c": 0.151, "antipolar_along_c": 0.113}, "mean_stress_in_the_plane_GPa": -9.9}, "gap_eV": {"r²SCAN+rVV10": 1.62, "HSE06": 2.27}}}, "across the cation planes": {"motion": "The threefold oxygens go on through a plane of cations, by the Pbcm structure. That moves charge the opposite way to the other two routes.", "barrier_meV_per_formula_unit": {"r²SCAN+rVV10": 107.0, "r²SCAN": 119.2, "PBEsol": 108.8, "LDA": 106.4, "HSE06": 137.2}, "polarisation_uC_per_cm2": {"r²SCAN+rVV10": 63.9, "r²SCAN": 65.0, "PBEsol": 64.1, "LDA": 64.9}, "steepest_slope_as_a_field_there_and_back_MV_per_cm": {"r²SCAN+rVV10": [15.4, 15.6], "r²SCAN": [16.5, 16.6], "PBEsol": [16.6, 16.6], "LDA": [16.8, 17.0]}, "reversed_state's_energy_meV_per_formula_unit": {"r²SCAN+rVV10": 0.1, "r²SCAN": 0.1, "PBEsol": 0.2, "LDA": 0.2}, "r²SCAN+rVV10": {"anions'_mean_travel_against_the_cations_A": 0.681, "effective_charge_of_an_anion_over_that_travel_e": -1.96, "images": {"charge_switched_uC_per_cm2": [0.0, 7.5, 16.5, 26.8, 38.7, 53.2, 60.1, 64.4, 74.6, 80.9, 90.7, 101.2, 111.4, 120.3, 127.7], "energy_meV_per_formula_unit": [0.0, 6.4, 26.7, 58.3, 91.6, 106.6, 105.1, 103.3, 107.2, 104.4, 88.6, 57.8, 26.4, 6.5, 0.1], "largest_force_left_eV_per_A": 0.08}}, "top": {"r²SCAN+rVV10": {"a_b_c_A": [5.165, 4.96, 5.075], "volume_per_cation_site_A3": 32.5, "by_element": {"Zr": {"coordination": 6.2, "bond_A": 2.122, "bader_charge_e": 2.64}, "O": {"coordination": 3.1, "bond_A": 2.112, "bader_charge_e": -1.34}}, "mean_anion_shifts_from_fluorite_A": {"tetragonal_along_a": 0.395, "polar_along_c": 0.698, "antipolar_along_c": 0.692}, "bader_electrons_in_basins_with_no_nucleus": 0.19, "mean_stress_in_the_plane_GPa": -6.0}, "gap_eV": {"r²SCAN+rVV10": 1.96, "HSE06": 2.6}}}}, "easiest_uniform_route": {"r²SCAN+rVV10": "by the tetragonal structure or with the layers changing roles (within 2 meV)", "r²SCAN": "by the tetragonal structure or with the layers changing roles (within 2 meV)", "PBEsol": "by the tetragonal structure or with the layers changing roles (within 2 meV)", "HSE06": "by the tetragonal structure or with the layers changing roles (within 2 meV)"}, "lowest_free_path_found": {"search": "PET-MAD relaxed 14 paths, towards 3 reversed states. The one that was kept, by its r²SCAN+rVV10 top, began as the route across the cation planes, taken by single rows of oxygen. It has 6 high summits in PET-MAD, of which r²SCAN+rVV10 refined 4.", "barrier_meV_per_formula_unit": {"r²SCAN+rVV10": 27.7, "r²SCAN": 28.7, "PBEsol": 26.1, "LDA": 28.9, "HSE06": 32.5}, "PET-MAD": {"deepest_well_on_the_way_under_both_polar_states_meV_per_formula_unit": 31}, "r²SCAN+rVV10": {"barrier_eV_per_cell": 0.89, "barrier_over_the_lowest_uniform_one": 0.64, "rows_of_oxygen_at_the_top": {"under a fifth of the way": 4, "on their way": 4, "over four fifths of the way": 0}}, "top": {"r²SCAN+rVV10": {"a_b_c_A": [5.165, 4.96, 5.152], "angles_deg": [87.7, 90.0, 90.0], "volume_per_cation_site_A3": 32.97, "by_element": {"Zr": {"coordination": 6.5, "bond_A": 2.126, "bader_charge_e": 2.64}, "O": {"coordination": 3.3, "bond_A": 2.122, "bader_charge_e": -1.34}}, "mean_anion_shifts_from_fluorite_A": {"tetragonal_along_a": 0.35, "polar_along_c": 0.443, "antipolar_along_c": 0.441}, "mean_stress_in_the_plane_GPa": -8.8}, "gap_eV": {"r²SCAN+rVV10": 1.95, "HSE06": 2.6}}}, "changes": {"from": "ZrO2 with uncompensated vacancies on 1.56% of the O sites, as a (001) film at 0% biaxial strain", "the barrier to uniform reversal by the tetragonal structure, in meV per formula unit": {"r²SCAN+rVV10": 0.5, "r²SCAN": 1.0, "PBEsol": -2.2, "HSE06": -1.6, "methods_agree_on_the_sign": "too close to tell"}, "the barrier to uniform reversal with the layers changing roles, in meV per formula unit": {"r²SCAN+rVV10": 0.5, "PBEsol": -2.2, "HSE06": -1.4, "methods_agree_on_the_sign": "too close to tell among these, but there is no value in r²SCAN", "note": "The other case's record lists a doubt on this."}, "the barrier to uniform reversal across the cation planes, in meV per formula unit": {"r²SCAN+rVV10": -14.4, "r²SCAN": -17.3, "PBEsol": -17.2, "LDA": -12.5, "HSE06": -20.5, "methods_agree_on_the_sign": "yes"}, "the barrier on the lowest free path found, in meV per formula unit": {"r²SCAN+rVV10": -6.1, "r²SCAN": -6.1, "PBEsol": -4.7, "LDA": -3.9, "HSE06": -5.6, "methods_agree_on_the_sign": "yes"}, "the polarisation that reverses by the tetragonal structure, in μC/cm²": {"r²SCAN+rVV10": 6.5, "r²SCAN": 7.1, "PBEsol": 6.2, "LDA": 5.1, "methods_agree_on_the_sign": "yes"}, "the polarisation that reverses across the cation planes, in μC/cm²": {"r²SCAN+rVV10": -1.5, "r²SCAN": -2.1, "PBEsol": -1.2, "LDA": 0.0, "methods_agree_on_the_sign": "too close to tell"}}, "r²SCAN+rVV10_structure_at_the_top_by_the_tetragonal_structure": {"cell_A": [[10.329, 0.0, 0.0], [0.0, 9.92, 0.0], [-0.012, 0.02, 10.314]], "fractional_positions": {"Zr": "0.0067 0.0025 0.0109; 0.0096 0.0041 0.5085; 0.9921 0.2500 0.2647; 0.9907 0.2443 0.7602; 0.0096 0.5022 0.0099; 0.0090 0.5062 0.5115; 0.9930 0.7470 0.2608; 0.9914 0.7451 0.7599; 0.2414 0.0077 0.2548; 0.2413 0.0035 0.7617; 0.2530 0.2445 0.0160; 0.2598 0.2435 0.5088; 0.2443 0.5025 0.2610; 0.2414 0.5036 0.7601; 0.2593 0.7446 0.0095; 0.2587 0.7465 0.5092; 0.5075 0.0045 0.0097; 0.5084 0.0045 0.5095; 0.4933 0.2460 0.2602; 0.4896 0.2449 0.7611; 0.5081 0.5022 0.0103; 0.5078 0.5042 0.5103; 0.4921 0.7466 0.2598; 0.4911 0.7452 0.7601; 0.7442 0.0037 0.2611; 0.7409 0.0033 0.7603; 0.7603 0.2470 0.0110; 0.7571 0.2455 0.5115; 0.7424 0.5054 0.2610; 0.7406 0.5038 0.7601; 0.7592 0.7445 0.0088; 0.7571 0.7459 0.5104", "O": "0.1094 0.1338 0.3834; 0.1419 0.1370 0.6389; 0.1055 0.1390 0.8957; 0.0962 0.3765 0.1514; 0.1602 0.3889 0.4092; 0.0837 0.3937 0.6639; 0.1656 0.3939 0.9114; 0.1432 0.6330 0.1398; 0.1080 0.6350 0.3883; 0.1420 0.6365 0.6382; 0.1072 0.6357 0.8891; 0.0868 0.8981 0.1645; 0.1637 0.8916 0.4118; 0.0842 0.8933 0.6618; 0.1618 0.8903 0.9108; 0.3899 0.1153 0.1394; 0.3591 0.1125 0.3889; 0.3916 0.1129 0.6388; 0.3547 0.1146 0.8898; 0.3411 0.3599 0.1605; 0.4119 0.3583 0.4094; 0.3349 0.3577 0.6590; 0.4142 0.3574 0.9111; 0.3939 0.6139 0.1390; 0.3572 0.6126 0.3887; 0.3925 0.6135 0.6391; 0.3578 0.6139 0.8889; 0.3366 0.8576 0.1601; 0.4164 0.8541 0.4148; 0.3342 0.8570 0.6631; 0.4125 0.8587 0.9103; 0.6455 0.1355 0.1392; 0.6084 0.1361 0.3890; 0.6415 0.1349 0.6390; 0.6064 0.1357 0.8891; 0.5899 0.3908 0.1606; 0.6621 0.3916 0.4107; 0.5851 0.3910 0.6612; 0.6647 0.3916 0.9119; 0.6440 0.6369 0.1397; 0.6074 0.6357 0.3890; 0.6416 0.6351 0.6384; 0.6073 0.6350 0.8888; 0.5863 0.8935 0.1617; 0.6639 0.8923 0.4098; 0.5857 0.8907 0.6600; 0.6619 0.8909 0.9109; 0.9016 0.1192 0.1395; 0.8580 0.1165 0.3892; 0.8922 0.1123 0.6385; 0.8558 0.1130 0.8892; 0.8407 0.3631 0.1600; 0.9108 0.3612 0.4134; 0.8343 0.3552 0.6643; 0.9151 0.3563 0.9119; 0.8952 0.6162 0.1391; 0.8581 0.6168 0.3886; 0.8911 0.6129 0.6388; 0.8577 0.6115 0.8892; 0.8387 0.8619 0.1571; 0.9118 0.8608 0.4089; 0.8348 0.8564 0.6614; 0.9123 0.8560 0.9093"}}, "notes_on_the_results": {"doubts": ["In PET-MAD the free path passes through a structure 31 meV per formula unit below both polar states. The barrier that is given counts from the start, and the climb out of that structure is larger."]}, "run_times": ["tighter r²SCAN+rVV10 relaxations of the phases in our DFT code, 6 runs (95 atoms): 45 to 113 s each on 8 vCPUs (AMD EPYC, AMD EPYC 9755, Intel Xeon 6975P-C, Intel Xeon Platinum 8488C).", "one route's r²SCAN+rVV10 relaxations and elastic bands in our DFT code, with starts and steps from PET-MAD, 3 runs (95 atoms): 1,722 to 2,575 s each on 8 vCPUs (AMD EPYC 9755).", "a search for paths with PET-MAD, and its r²SCAN+rVV10 saddles in our DFT code, 2 runs (95 atoms): 1,513 to 1,956 s each on 16 vCPUs (AMD EPYC 9755, Intel Xeon 6975P-C).", "r²SCAN+rVV10 single points in our DFT code, with a search for lower electronic states and Bader charges (95 atoms): 3,358 s on 8 vCPUs (Intel Xeon 6975P-C).", "the phases, bands and saddle relaxed again in r²SCAN, in our DFT code, with steps from PET-MAD (95 atoms): 2,304 s on 8 vCPUs (AMD EPYC 9755).", "tighter r²SCAN relaxations of the phases in our DFT code (95 atoms): 193 s on 8 vCPUs (AMD EPYC 9755).", "r²SCAN single points in our DFT code, with a search for lower electronic states (95 atoms): 647 s on 8 vCPUs (AMD EPYC 9755).", "the phases, bands and saddle relaxed again in PBEsol, in our DFT code, with steps from PET-MAD (95 atoms): 1,264 s on 8 vCPUs (AMD EPYC 9755).", "tighter PBEsol relaxations of the phases in our DFT code (95 atoms): 172 s on 8 vCPUs (AMD EPYC 9755).", "PBEsol single points in our DFT code, with a search for lower electronic states (95 atoms): 204 s on 8 vCPUs (AMD EPYC 9755).", "the phases, bands and saddle relaxed again in LDA, in our DFT code, with steps from PET-MAD (95 atoms): 1,941 s on 8 vCPUs (AMD EPYC 9755).", "tighter LDA relaxations of the phases in our DFT code (95 atoms): 134 s on 8 vCPUs (AMD EPYC 9755).", "LDA single points in our DFT code, with a search for lower electronic states (95 atoms): 154 s on 8 vCPUs (AMD EPYC 9755).", "HSE06 single points in our DFT code, with a search for lower electronic states (95 atoms): 57 s on one H100.", "r²SCAN+rVV10 single points in our DFT code, with a search for lower electronic states and Berry phases (95 atoms): 2,059 s on 8 vCPUs (AMD EPYC 9755).", "r²SCAN single points in our DFT code, with a search for lower electronic states and Berry phases (95 atoms): 2,277 s on 8 vCPUs (AMD EPYC 9755).", "PBEsol single points in our DFT code, with a search for lower electronic states and Berry phases (95 atoms): 594 s on 8 vCPUs (Intel Xeon 6975P-C).", "LDA single points in our DFT code, with a search for lower electronic states and Berry phases (95 atoms): 409 s on 8 vCPUs (AMD EPYC 9755)."]}